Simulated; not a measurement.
{"formula": "Mg2Fe3Ge4", "space_group": "Fmmm", "property": "magnetic ground state among collinear orders", "method": {"name": "r²SCAN", "program": "dft", "known_error": "On metals of V to Ni other than oxides and halides in our tests, it told rightly whether a magnet has a net moment or is an antiferromagnet in 82 of 96, made strong magnets' net moments 14% too large on average, and gave moments to 13 of 22 that have no magnetic order. Its competing phases and elements may have used any of our builds. Put on one zero, their energies agreed within 0.13 meV per atom in nine of ten, but about one magnetic run in fifty ended in another state."}, "notes": ["The moments are spins alone, and a site's is that within a sphere whose radius is about 0.4 of its atom's shortest bond.", "A label such as Fe1 counts that element's sites, in the structure's order.", "r²SCAN puts the magnetic metals Cr, Fe and Co too low in energy beside many of their compounds, so one that has been made can seem unstable, most of all where that element is among its competing phases.", "Plain r²SCAN's moments in the antiferromagnetic metals that we tested were about right where the measured ones are large, but 1 to 2 μB too high where those are about 2 μB or less. Plain r²SCAN also gives moments, small or large, to many metals that have no magnetic order."], "caution": "Some of these results are doubtful; see the notes after them.", "structure": {"cell": {"a": 5.29, "b": 8.882, "c": 12.047}, "sites": [["Mg", "8i", 0, 0, 0.3788], ["Fe", "4a", 0, 0, 0], ["Fe", "8e", 0.25, 0.25, 0], ["Ge", "16m", 0, 0.1725, 0.1599]], "relaxed_in": "r²SCAN", "starting_structure": "a calculated one from the Alexandria database"}, "values": {"magnetic_order": "antiferromagnetic", "kind_of_order_is_decided_in_this_method": true, "net_moment_μB_per_formula_unit": 0.0, "site_moments_μB": {"Mg": [0.07, -0.07], "Fe1": [2.61, -2.61], "Fe2": [2.25, -2.25], "Ge": [0.04, -0.04]}, "list_of_orders": [{"order": "the ground state's order (spins opposed in none of the Fe1–Fe2 pairs at 2.57 Å, none of the Fe2–Fe2 pairs at 2.61 Å and all at 6.08 Å)", "energy_meV_per_magnetic_atom": -3.3}, {"order": "parallel spins", "energy_meV_per_magnetic_atom": 0}, {"order": "spins opposed in half of the Fe1–Fe2 pairs at 2.57 Å, none of the Fe2–Fe2 pairs at 2.61 Å and none at 6.08 Å", "energy_meV_per_magnetic_atom": 75}, {"order": "spins opposed in all of the Fe1–Fe2 pairs at 2.57 Å, none of the Fe2–Fe2 pairs at 2.61 Å and all at 6.08 Å", "energy_meV_per_magnetic_atom": 215}]}, "ground_state": {"method": "r²SCAN", "program": "dft", "energy_above_hull_meV_per_atom": 153}, "notes_on_the_results": {"notes": ["By their coarse meshes of k-points, the list's energies can be several meV off.", "Spins are parallel out to 5.29 Å, and opposed in all of the Fe2–Fe2 pairs at 6.02 Å and in all of the Fe1–Fe2 pairs at 6.55 Å. The spins form alternating (001) layers, 6.0 Å apart.", "This is the lowest state found from 16 collinear starts. The list's distances and energies, per Fe, are from rougher runs with fewer k-points, on the structure relaxed from parallel spins. With the two compared states relaxed and with the full k-points, this state lies 4.6 meV per Fe below parallel spins. The list leaves out further states, from +91 up."]}}